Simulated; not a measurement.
{"formula": "C11H22N2S4", "space_group": "P2_1", "property": "orbital make-up of the electronic states", "method": {"name": "r²SCAN+rVV10, with Löwdin's projections of the states", "program": "our DFT code", "known_error": "In our tests on 61 crystals, our DFT code and VASP agreed within 0.05 eV on a centre and 1 point on a share nine times in ten, but another choice of orbitals often changes a share by 10 to 60% of itself, and typically moves a centre by 0.1 eV, or by 0.3 for an early metal's d and 0.7 for a metal's p."}, "notes": ["Our DFT code projects the states on free atoms' orbitals, made orthogonal by Löwdin's method, and our own script averages over energy, so counts and shares are approximate.", "A shell's centre is the mean energy of the middle 80% of its filled states, over all its element's atoms, and its marks are the means around their 10% and 90% points. Its count includes its share of the bonds, so a formally empty shell has one too.", "Energies are from the valence-band top, and states are counted down to −12 eV. A shell may have gaps between its marks, so its centre is a mean and needn't be a level. Weight in a distant band can pull a mark far out, and the centre too.", "The shares of the highest filled and the lowest empty state are means over any states that are degenerate with them. Those within 0.3 eV can differ, since a flatter band nearby can outweigh that state.", "The rest of the states lies in shells that aren't named, such as most elements' outer s, or in no orbital, as between the atoms.", "The remaining notes are on the crystal's structure and ground state.", "In a crystal of molecules, the gap in r²SCAN+rVV10 was typically 35 to 45% narrower than by G₀W₀ in our tests."], "caution": "Some of these results are doubtful; see the notes after them.", "values": {"filled_shells": {"C 2p": {"electrons_per_atom": 2.9, "centre_eV": -5.4, "lower_mark_eV": -8.7, "upper_mark_eV": -3.4}, "H 1s": {"electrons_per_atom": 0.7, "centre_eV": -5.55, "lower_mark_eV": -10.3, "upper_mark_eV": -3.4}, "N 2p": {"electrons_per_atom": 3.2, "centre_eV": -5.67, "lower_mark_eV": -11.0, "upper_mark_eV": -0.7}, "S 3p": {"electrons_per_atom": 4.1, "centre_eV": -2.18, "lower_mark_eV": -6.3, "upper_mark_eV": -0.2}}, "shares_within_0.3_eV_of_the_valence_band_top_percent": {"S 3p": 93, "C 2p": 3, "N 2p": 2, "the rest": 2}, "shares_within_0.3_eV_of_the_conduction_band_bottom_percent": {"C 2p": 45, "S 3p": 25, "N 2p": 16, "H 1s": 4, "the rest": 11}, "shares_of_the_highest_filled_state_percent": {"S 3p": 91, "C 2p": 4, "N 2p": 3, "the rest": 2}, "shares_of_the_lowest_empty_state_percent": {"C 2p": 45, "S 3p": 22, "N 2p": 14, "H 1s": 7, "the rest": 12}}, "structure": {"cell": {"a": 9.356, "b": 7.345, "c": 11.011, "beta": 99.22}, "sites": [["C", "2a", 0.0492, 0, 0.0693], ["C", "2a", 0.092, 0.7245, 0.5655], ["C", "2a", 0.1688, 0.8351, 0.3446], ["C", "2a", 0.1954, 0.943, 0.1396], ["C", "2a", 0.2465, 0.153, 0.3167], ["C", "2a", 0.2662, 0.57, 0.7654], ["C", "2a", 0.3306, 0.2429, 0.7765], ["C", "2a", 0.3385, 0.4214, 0.0496], ["C", "2a", 0.4092, 0.1759, 0.352], ["C", "2a", 0.4251, 0.4519, 0.946], ["C", "2a", 0.4514, 0.2033, 0.703], ["H", "2a", 0.0025, 0.6877, 0.4937], ["H", "2a", 0.0354, 0.4128, 0.9048], ["H", "2a", 0.0233, 0.1411, 0.0886], ["H", "2a", 0.0485, 0.987, 0.9703], ["H", "2a", 0.0547, 0.7898, 0.6437], ["H", "2a", 0.1923, 0.1853, 0.3945], ["H", "2a", 0.2157, 0.7999, 0.1229], ["H", "2a", 0.2043, 0.2474, 0.2429], ["H", "2a", 0.2239, 0.218, 0.7224], ["H", "2a", 0.2573, 0.5276, 0.0507], ["H", "2a", 0.2831, 0.023, 0.1117], ["H", "2a", 0.2821, 0.2908, 0.0382], ["H", "2a", 0.3388, 0.1521, 0.856], ["H", "2a", 0.4105, 0.4203, 0.1379], ["H", "2a", 0.4331, 0.3157, 0.3824], ["H", "2a", 0.4533, 0.0848, 0.4269], ["H", "2a", 0.445, 0.061, 0.6744], ["H", "2a", 0.4417, 0.2885, 0.621], ["H", "2a", 0.4652, 0.1499, 0.2741], ["H", "2a", 0.4709, 0.5888, 0.9505], ["H", "2a", 0.4422, 0.7264, 0.2422], ["H", "2a", 0.5141, 0.3543, 0.9518], ["N", "2a", 0.2039, 0.9693, 0.2725], ["N", "2a", 0.3364, 0.4292, 0.825], ["S", "2a", 0.1056, 0.6317, 0.293], ["S", "2a", 0.1787, 0.5138, 0.615], ["S", "2a", 0.2003, 0.8922, 0.504], ["S", "2a", 0.2645, 0.7802, 0.8238]], "relaxed_in": "r²SCAN+rVV10", "starting_structure": "a measured one from the Crystallography Open Database"}, "ground_state": {"method": "r²SCAN+rVV10", "program": "our DFT code", "energy_above_hull_meV_per_atom": 116, "magnetic_order": "none"}, "notes_on_the_results": {"notes": ["What a shell has below the lowest energy that is counted, as in the 2s bands of N, O and F, is left out, so its count can be short. That limit may run through a band here, so the marks and centres of H 1s and N 2p may depend on it.", "The remaining notes are on the crystal's structure and ground state.", "Its volume ends 7% smaller than in the measured structure from which it began. The calculation leaves out thermal and zero-point expansion."]}, "run_times": {"this_property": ["Our DFT code, r²SCAN+rVV10 single point with density of states (78 atoms, 36 k-points, 240-point k-mesh for the density of states): 2.2 min on 16 vCPUs (AMD EPYC)."]}}